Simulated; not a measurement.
{"formula": "C6H8FeN8O2S2", "space_group": "C2/c", "property": "orbital make-up of the electronic states", "method": {"name": "r²SCAN+rVV10, with Löwdin's projections of the states", "program": "our DFT code", "known_error": "In our tests on 61 crystals, our DFT code and VASP agreed within 0.05 eV on a centre and 1 point on a share nine times in ten, but another choice of orbitals often changes a share by 10 to 60% of itself, and typically moves a centre by 0.1 eV, or by 0.3 for an early metal's d and 0.7 for a metal's p."}, "notes": ["Our DFT code projects the states on free atoms' orbitals, made orthogonal by Löwdin's method, and our own script averages over energy, so counts and shares are approximate.", "A shell's centre is the mean energy of the middle 80% of its filled states, over all its element's atoms, and its marks are the means around their 10% and 90% points. Its count includes its share of the bonds, so a formally empty shell has one too.", "Energies are from the valence-band top, and states are counted down to −12 eV. A shell may have gaps between its marks, so its centre is a mean and needn't be a level. Weight in a distant band can pull a mark far out, and the centre too.", "The shares of the highest filled and the lowest empty state are means over any states that are degenerate with them. Those within 0.3 eV can differ, since a flatter band nearby can outweigh that state.", "The rest of the states lies in shells that aren't named, such as most elements' outer s, or in no orbital, as between the atoms. Most metals' empty p shells aren't projected on, so their neighbours' counts and shares take in part of that weight.", "The remaining notes are on the crystal's structure and ground state.", "Without a U, the gap in r²SCAN+rVV10 of a compound with moments on an open d shell can be several times too narrow.", "r²SCAN+rVV10 can choose the wrong magnetic order, or give one to a crystal that really has none."], "caution": "Some of these results are doubtful; see the notes after them.", "values": {"filled_shells": {"Fe 3d": {"electrons_per_atom": 6.2, "centre_eV": -3.16, "lower_mark_eV": -6.7, "upper_mark_eV": -0.4}, "C 2p": {"electrons_per_atom": 2.0, "centre_eV": -6.8, "lower_mark_eV": -9.7, "upper_mark_eV": -4.2}, "O 2p": {"electrons_per_atom": 5.1, "centre_eV": -6.95, "lower_mark_eV": -10.5, "upper_mark_eV": -4.1}, "N 2p": {"electrons_per_atom": 2.9, "centre_eV": -6.15, "lower_mark_eV": -9.5, "upper_mark_eV": -3.2}, "H 1s": {"electrons_per_atom": 0.4, "centre_eV": -9.51, "lower_mark_eV": -10.5, "upper_mark_eV": -7.2}, "S 3p": {"electrons_per_atom": 4.4, "centre_eV": -3.61, "lower_mark_eV": -7.5, "upper_mark_eV": -2.0}}, "shares_within_0.3_eV_of_the_valence_band_top_percent": {"Fe 3d": 83, "S 3p": 8, "C 2p": 6, "N 2p": 1, "the rest": 1}, "shares_within_0.3_eV_of_the_conduction_band_bottom_percent": {"Fe 3d": 78, "C 2p": 11, "N 2p": 5, "S 3p": 3, "O 2p": 1, "the rest": 2}, "shares_of_the_highest_filled_state_percent": {"Fe 3d": 85, "S 3p": 7, "C 2p": 6, "N 2p": 1, "the rest": 1}, "shares_of_the_lowest_empty_state_percent": {"Fe 3d": 74, "C 2p": 14, "N 2p": 4, "S 3p": 4, "H 1s": 1, "the rest": 3}, "other_spins_edge_below_the_valence_band_top_eV": 1.39, "other_spins_edge_above_the_conduction_band_bottom_eV": 0.53, "top_and_bottom_have_opposite_spins": false}, "structure": {"cell": {"a": 19.07, "b": 5.81, "c": 11.693, "beta": 112.07}, "sites": [["Fe", "4c", 0.25, 0.25, 0], ["C", "8f", 0.0841, 0.0953, 0.8523], ["C", "8f", 0.0852, 0.2094, 0.2431], ["C", "8f", 0.129, 0.4145, 0.5466], ["O", "8f", 0.2467, 0.4607, 0.8509], ["N", "8f", 0.0387, 0.0621, 0.2723], ["N", "8f", 0.1542, 0.047, 0.8715], ["N", "8f", 0.1551, 0.1458, 0.3031], ["N", "8f", 0.1745, 0.4595, 0.0358], ["H", "8f", 0.0653, 0.3526, 0.1798], ["H", "8f", 0.0636, 0.2339, 0.8926], ["H", "8f", 0.2175, 0.0513, 0.1895], ["H", "8f", 0.225, 0.3837, 0.3377], ["S", "8f", 0.0656, 0.2434, 0.5604]], "relaxed_in": "r²SCAN+rVV10", "starting_structure": "a measured one from the Crystallography Open Database"}, "ground_state": {"method": "r²SCAN+rVV10", "program": "our DFT code", "energy_above_hull_meV_per_atom": 295, "magnetic_order": "ferromagnetic", "kind_of_order_is_decided_in_this_method": false}, "notes_on_the_results": {"notes": ["What a shell has below the lowest energy that is counted, as in the 2s bands of N, O and F, is left out, so its count can be short. That limit may run through a band here, so the marks and centres of O 2p and H 1s may depend on it.", "The remaining notes are on the crystal's structure and ground state.", "The magnetic order is undecided, since the lowest states are too close to rank with confidence."]}, "run_times": {"this_property": ["Our DFT code, r²SCAN+rVV10 single point with density of states (54 atoms, 75 k-points, 500-point k-mesh for the density of states, spin-polarised): 6.2 min on 16 vCPUs (AMD EPYC)."]}}